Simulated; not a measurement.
{"formula": "NaTlMn2I8", "space_group": "P-3", "property": "relaxed structure and formation energy", "method": {"name": "r²SCAN+U+rVV10 (U = 1.7 eV on Mn)", "program": "our DFT code", "known_error": "On oxides and halides with a U in our tests, it missed measured formation enthalpies by 0.03 eV per atom and volumes by 2% on average. Its competing phases and elements may have used any of our builds. Put on one zero, their energies agreed within 0.13 meV per atom in nine of ten, but about one magnetic run in fifty ended in another state."}, "notes": ["A learned potential took the relaxation's first steps, and DFT finished it. No distortion of lower symmetry was looked for, except any that an order of spins or orbitals brings, so the crystal may be unstable against one.", "The values with spin–orbit coupling rest on a further run, with no atom moved and the spins started along c. All the others leave it out. In our tests on six compounds, our DFT code and VASP differed by 0.01 eV per atom on average in the coupling's effect on the formation energy.", "The hull is built from a list of measured and predicted phases of these elements, in the same method. Most of those were relaxed by a learned potential and then loosely by DFT, which in a few left the potential's cell as it was.", "The energies of the metals with a U, and of O₂, F₂ and Cl₂, each have a shift that is fitted to measured formation enthalpies.", "The states at the Fermi level are averaged over about 0.1 eV.", "A label such as I1 counts that element's sites, in the structure's order.", "The formation energy is relative to bcc Na, hcp Tl, Mn's fitted energy and solid I₂.", "Our list of phases has no other structure of this formula, so none was compared.", "r²SCAN+U+rVV10 can choose the wrong magnetic order, or give one to a crystal that really has none."], "caution": "Some of these results are doubtful; see the notes after them.", "values": {"formation_energy_eV_per_atom": -0.624, "energy_above_hull_meV_per_atom": 173, "band_gap_eV": 0.0, "states_at_fermi_level_per_eV_per_atom": 0.44, "unenhanced_sommerfeld_coefficient_mJ_per_K2_per_mol_of_atoms": 1.04, "density_g_per_cm3": 4.76, "volume_Å3_per_atom": 39.32, "magnetic_order": "ferromagnetic", "kind_of_order_is_decided_in_this_method": false, "net_moment_μB_per_formula_unit": 8.0, "formation_energy_with_spin_orbit_eV_per_atom": -0.609, "band_gap_with_spin_orbit_eV": 0.0, "states_at_fermi_level_with_spin_orbit_per_eV_per_atom": 0.62, "dimensions_of_bonding": 3, "is_polar": false, "nearest_neighbours_Å": {"Mn–I": 2.65, "Na–I": 3.1, "Tl–I": 4.07}, "neighbours": {"Na": "6 I at 3.10 Å [NaI₆ octahedron, angles 80 to 100°]", "Tl": "12 I (6 at 4.07 and 6 at 4.12 Å) [TlI₁₂ cuboctahedron]", "Mn": "4 I (3 at 2.65 and 1 at 2.66 Å) [MnI₄ tetrahedron]", "I1": "1 Mn at 2.66 Å and 3 Tl at 4.07 Å", "I2": "1 Mn at 2.65 Å, 1 Na at 3.10 Å and 1 Tl at 4.12 Å"}, "lowest_mixture_of_other_formulas": [{"formula": "MnI2", "space_group": "P-3m1", "share_of_atoms": 0.5, "formation_energy_eV_per_atom": -0.848, "structure_is_from": "the Materials Project"}, {"formula": "TlI3", "space_group": "Pnma", "share_of_atoms": 0.333, "formation_energy_eV_per_atom": -0.383, "structure_is_from": "the Materials Project"}, {"formula": "NaI", "space_group": "Fm-3m", "share_of_atoms": 0.167, "formation_energy_eV_per_atom": -1.472, "structure_is_from": "the Materials Project"}], "energy_above_that_mixture_meV_per_atom": 173}, "structure": {"cell": {"a": 7.045, "c": 10.978}, "sites": [["Na", "1a", 0, 0, 0], ["Tl", "1b", 0, 0, 0.5], ["Mn", "2d", "1/3", "2/3", 0.2618], ["I", "2d", "1/3", "2/3", 0.5038], ["I", "6g", 0.0299, 0.3417, 0.8113]], "relaxed_in": "r²SCAN+U+rVV10 (U = 1.7 eV on Mn)", "before_relaxation": {"source": "a calculated one from the Alexandria database", "space_group": "P-3", "cell": {"a": 7.417, "c": 10.645}, "sites": [["Na", "1a", 0, 0, 0], ["Tl", "1b", 0, 0, 0.5], ["Mn", "2d", "1/3", "2/3", 0.2597], ["I", "2d", "1/3", "2/3", 0.502], ["I", "6g", 0.0049, 0.3332, 0.8037]]}}, "notes_on_the_results": {"notes": ["Through its 6 I, Na shares faces with 2 Tl, and corners with 6 Mn. Through its 12 I, Tl shares faces with 2 Na, and edges with 6 Tl and 6 Mn. Through its 4 I, Mn shares edges with 3 Tl, and corners with 3 Na.", "The magnetic order is undecided, since the lowest states are too close to rank with confidence.", "The Mn ions lie on a symmetry axis and, by a rough count from the net moment, may have their d level partly filled. Uniform strains that split it led to no clearly lower state, but no run started from a Jahn–Teller distortion that alternates from ion to ion. So r²SCAN+U+rVV10 could have missed a gap that needs such a distortion, or an order of the orbitals or charges.", "Occupations of the d shells' natural orbitals, out of 1 for each spin, with U = 1.7 eV on Mn: Mn, majority 1.00 × 2, 0.99, 0.97 × 2 and minority 0.10 × 3, 0.04 × 2.", "The electrons with a U may settle in several states, and this is the lowest that a search found in this cell.", "Spin–orbit coupling's change in the states at the Fermi level is so large that it may come from a sharp peak in the density of states, and is then unreliable.", "The crystal comes out as a metal with its U, which suits insulators: a U favours moments, and an order of charges or orbitals that would open a gap can be missed."]}, "run_times": {"relaxation_and_ground_state": ["The learned potential PET-OMat, first guess at the structure, which DFT may not use (12 atoms): 9 s on 4 vCPUs (AMD EPYC).", "Our DFT code, r²SCAN+U+rVV10 single point, 4 runs (12 atoms, 18 k-points, spin-polarised): from 7 s to 13 s (both of those: light settings) on 4 vCPUs (AMD EPYC), summing to 43 s.", "Our DFT code, r²SCAN+U+rVV10 single point, 14 runs (spin-polarised, light settings): from 5 s (12 atoms, 75 k-points) to 96 s (24 atoms, 36 k-points) on 16 vCPUs, summing to 5.0 min.", "Our DFT code, r²SCAN+U+rVV10 search for the lowest filling of the orbitals, 2 runs (12 atoms, 9 k-points, spin-polarised, light settings): 15 to 21 s each on 4 vCPUs (AMD EPYC).", "Our DFT code, r²SCAN+U+rVV10 relaxation, 3 runs (spin-polarised): from 16 s (12 atoms, 192 k-points, 2 steps) to 2.6 min (24 atoms, 96 k-points, 5 steps) on 16 vCPUs, summing to 3.3 min.", "Our DFT code, r²SCAN+U+rVV10 single point with band energies, 3 runs (12 atoms, 192 k-points, spin-polarised): from 19 s (bands at 56 k-points) to 67 s (bands at 98 k-points) on 16 vCPUs, summing to 1.9 min.", "Our DFT code, r²SCAN+U+rVV10 single point with density of states (12 atoms, 48 k-points, 384-point k-mesh for the density of states, spin-polarised): 25 s on 16 vCPUs (Intel Xeon).", "Our DFT code, r²SCAN+U+rVV10+SOC single point with density of states (12 atoms, 48 k-points, 384-point k-mesh for the density of states): 1.9 min on 16 vCPUs (Intel Xeon).", "Together these used 3.4 vCPU-hours."]}}